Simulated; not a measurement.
{"fragment": "Br", "formula": "Br", "face": "D0₂₃-ZrAl₃(110)", "about": "Part of a network of reactions for the thermal atomic layer deposition of ZrAl3 on itself. The slab was cut from the crystal at rev-vdW-DF2's lattice (a = 4.007, c = 17.296 Å), and is 8.6 Å thick, with its lowest 57% of atoms held and Al outermost. In rev-vdW-DF2 it had the lowest surface energy of 26 endings of 5 low-index faces that aren't polar, each in its smallest cell, at chemical potentials midway between those of the film's equilibria with its two neighbouring solids. In rev-vdW-DF2's tests of this slab with Cl, CO and an adatom, a finer k-mesh than the energies' moved an energy of adsorption by up to 0.03 eV (1.9%), a wider cell (where the site was the same) by 0.01 eV (0.7%), and more held layers by 0.05 eV (3.6%), where the percentages are of those energies' mean size. The film is taken to be this form of the crystal, though it may grow in another, or be amorphous.", "method": "Plane-wave PAW DFT. rev-vdW-DF2 made the structures and vibrations, from starts that learned potentials proposed, and r²SCAN+rVV10, optB88-vdW and RPBE are single points on those structures. optB88-vdW is close kin to rev-vdW-DF2, so their agreement shows little, and RPBE has no dispersion, so it binds large fragments too weakly. A star marks what is adsorbed. Each fragment is alone in its cell on a clean face, where a film that grows is crowded and rough. Energies are electronic, with no zero-point energy unless they say so. The slab is Al66Zr18, with its lowest 48 atoms held, in a cell of 1.47 nm² by 25 Å, with a dipole correction. Its k-mesh is 2×2 shifted for structures and 3×3 shifted for energies, which are extrapolated from a Gaussian smearing of 0.2 eV. Each energy had a search for lower electronic states. rev-vdW-DF2's also tested for a magnet, and the other methods have spin only where it found one. Free molecules and solids were relaxed in rev-vdW-DF2 too, in cells and meshes of their own, and each method has one cutoff for them and the slab. Atoms count as bonded within 1.22 times the sum of their covalent radii plus 0.1 Å, and hollows of different stacking aren't told apart. Wavenumbers are with the slab held still, so by the reduced mass the stretch of a bond to one of its atoms is too low, by up to about half where that atom is much the lighter.", "search": "The learned potential PET-MAD relaxed 32 starts, which were made by docking it at random sites. Another learned potential relaxed 48 more starts. DFT relaxed 4 of the proposed structures.", "known_errors": ["Against 9 binding energies of H, O and small molecules on Ru, Rh and Ir, derived from measurements, the mean absolute error was 0.33 eV (29% of the mean size) in rev-vdW-DF2, 0.49 (43%) in r²SCAN+rVV10, 0.33 (29%) in optB88-vdW and 0.29 (25%) in RPBE. In rev-vdW-DF2, all of them were too strong. RPBE's error is mostly that of NH₃ and two alkanes, which it binds too weakly or not at all. In rev-vdW-DF2, 7 differences between them of over 0.2 eV (0.61 on average) were 25% off, and 100% had the right sign. So rev-vdW-DF2 missed our pass mark (0.2 eV and 25%, with differences under 50% off and 85% right in sign). Trends between faces are barely tested. No measured case had a halogen, a precursor or a large ligand, or was on Mo or a compound.", "A random 75 early fragments were searched again, about three times as hard and from another seed. In rev-vdW-DF2 that found a state over 0.1 eV lower (3% of a mean formation energy) in 6 of them, by at most 0.8 eV. The larger ones among them had had about 50 to 65 starts on PET-MAD, where later ones have 112."], "adsorption_energy_eV": {"reaction": "Br(g) → Br*", "unpaired_electrons_in_the_gas": 1, "rev-vdW-DF2": -3.62, "r²SCAN+rVV10": -3.71, "optB88-vdW": -3.62, "RPBE": -3.22, "range": "0.49 eV, 14% of their mean size (0.09 eV without RPBE)", "signs": "agree"}, "formation_energy_eV": {"reaction": "HBr(g) → Br* + 0.5 H2(g)", "rev-vdW-DF2": -1.94, "r²SCAN+rVV10": -2.02, "optB88-vdW": -1.99, "RPBE": -1.63, "range": "0.39 eV, 21% of their mean size (0.08 eV without RPBE)", "signs": "agree"}, "desorption": {"about": "Whole, by detailed balance with an ideal gas, assuming that every collision sticks with no barrier, on 15 sites a nm². It may react sooner. The adsorbate's atoms vibrate harmonically on a rigid slab, with imaginary modes and those under 50 cm⁻¹ raised to that, which understates the entropy of what is loosely bound.", "°C": [200, 300, 400], "rev-vdW-DF2_zero_point_change_on_adsorbing_eV": 0.02, "free_energy_of_adsorption_at_10_Pa_eV": {"rev-vdW-DF2": [-2.64, -2.44, -2.23], "r²SCAN+rVV10": [-2.73, -2.53, -2.32], "optB88-vdW": [-2.64, -2.43, -2.23], "RPBE": [-2.24, -2.04, -1.83]}, "log10_rate_constant_per_s": {"rev-vdW-DF2": [-24.1, -17.5, -12.8], "r²SCAN+rVV10": [-25.1, -18.3, -13.5], "optB88-vdW": [-24.1, -17.5, -12.8], "RPBE": [-19.9, -14.0, -9.9], "range": [5.2, 4.3, 3.6], "range_without_RPBE": [1.0, 0.8, 0.7]}}, "in_rev-vdW-DF2": {"bonded": "Br to 2 Al", "bonds_to_the_slab_Å": {"Br1–Al(s)": [2.55, 2.55]}, "bader_charge_e": -0.82, "work_function_eV": {"clean": 4.21, "with_it": 4.31}, "largest_move_of_a_slab_atom_Å": 0.13, "wavenumbers_cm-1": "48 78 144", "poses_and_their_eV_above_it_on_the_structures_mesh": [["Br to 2 Al", 0.0], ["Br to 2 Al and 1 Zr", 0.34], ["Br to 2 Al", 0.34]], "structure_Å": "Br1 0.00 0.00 2.08; Al(s) -1.07 -1.08 0.03; Al(s) 1.07 1.09 0.03"}, "run_times": ["a search for a fragment's poses with the learned potential PET-MAD (85 atoms): 78 s on 16 vCPUs (Intel Xeon).", "relaxations with a learned potential, and not DFT (85 atoms): 3 s on one shared H100.", "rev-vdW-DF2 relaxation of a slab, 5 runs (84 to 85 atoms): 34 to 172 s each on 16 vCPUs (AMD EPYC, Intel Xeon).", "rev-vdW-DF2 single point on a slab, with a search for lower electronic states, 3 runs (84 to 85 atoms): 63 to 272 s each on 16 vCPUs (AMD EPYC, Intel Xeon).", "r²SCAN+rVV10 single point on a slab, with a search for lower electronic states, 2 runs (84 to 85 atoms): 87 to 99 s each on 16 vCPUs (AMD EPYC).", "optB88-vdW single point on a slab, with a search for lower electronic states, 2 runs (84 to 85 atoms): 56 to 118 s each on 16 vCPUs (AMD EPYC, Intel Xeon).", "RPBE single point on a slab, with a search for lower electronic states, 2 runs (84 to 85 atoms): 26 to 31 s each on 16 vCPUs (AMD EPYC).", "rev-vdW-DF2 force constants of an adsorbate by finite differences in the DFT code (85 atoms): 74 s on 16 vCPUs (Intel Xeon)."]}